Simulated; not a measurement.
{"formula": "BaZnSi3O8", "space_group": "P-1", "property": "band gap", "method": {"name": "HSE06, without phonons or spin–orbit coupling, but for the values that name the coupling", "program": "dft"}, "notes": ["Coordinates of k are in the reciprocal axes of the conventional cell."], "structure": {"cell": {"a": 7.306, "b": 7.583, "c": 8.189, "alpha": 113.33, "beta": 103.96, "gamma": 102.53}, "sites": [["Ba", "2i", 0.1301, 0.2878, 0.2592], ["Zn", "2i", 0.2136, 0.8201, 0.2044], ["Si", "2i", 0.2491, 0.1846, 0.8364], ["Si", "2i", 0.3314, 0.5842, 0.8291], ["Si", "2i", 0.366, 0.8063, 0.5907], ["O", "2i", 0.0424, 0.1288, 0.8703], ["O", "2i", 0.1993, 0.6743, 0.9442], ["O", "2i", 0.2553, 0.6948, 0.3632], ["O", "2i", 0.2701, 0.3357, 0.7408], ["O", "2i", 0.2688, 0.9724, 0.6996], ["O", "2i", 0.29, 0.6122, 0.6365], ["O", "2i", 0.3942, 0.1037, 0.3266], ["O", "2i", 0.4261, 0.3061, 0.0499]], "relaxed_in": "r²SCAN", "starting_structure": "a guess, made by putting other elements into another crystal's structure, and relaxing or resizing it with learned potentials"}, "values": {"band_gap_eV": 6.03, "gap_type": "indirect, but nearly direct", "valence_top_at": "zone-boundary point k = (0, 0.5, −0.5)", "conduction_bottom_at": "Γ", "least_direct_gap_eV": 6.04, "least_direct_gap_at": "Γ", "band_gap_with_spin_orbit_eV": 6.03}, "ground_state": {"method": "r²SCAN", "program": "dft", "energy_above_hull_meV_per_atom": 0, "band_gap_eV": 4.8, "magnetic_order": "none"}, "notes_on_the_results": {"notes": ["Spin–orbit coupling doesn't change the gap in r²SCAN on this structure, and so is taken not to change HSE06's."], "on_the_method": {"known_error": "In our tests on 19 crystals other than halides to which it gave over 6 eV, HSE06 missed the measured gap, mostly an edge of absorption, by 0.65 eV on average, and was usually too narrow."}}, "run_times": {"this_property": ["HSE06 single point with band energies (26 atoms, 18 k-points, bands at 6 k-points): 35 s on 16 vCPUs (AMD EPYC).", "r²SCAN+SOC single point with band energies (26 atoms, 36 k-points, with a search for the band edges over many further k-points): 27 s on 16 vCPUs (AMD EPYC).", "Together these used 17 vCPU-minutes.", "Of these, the runs added for a study of the band edges with spin–orbit coupling (methods run: r²SCAN+SOC) used 7.2 vCPU-minutes.", "A calculation may also rest on runs that weren't added for it."]}}